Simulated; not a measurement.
{"formula": "Cu2ZnSnSeS3", "space_group": "P1", "property": "surface energy and band edges", "of": {"face": "(1 0 -1)", "terminations": ["half a plane of Cu, with Se at 0.57 Å beneath it as cut", "half a plane of Cu, with S at 0.50 Å and Zn at 1.24 Å beneath it as cut"]}, "method": {"name": "r²SCAN on a slab", "program": "dft"}, "notes": ["The cut leaves half of one plane on each side, and a face that ends in a whole plane can have very different values.", "The cut breaks 7.4 Cu–S (2.29 to 2.30 Å), 3.0 Zn–Se (2.45 Å) and 1.5 Cu–Se (2.44 Å) bonds per nm², for the two new faces together.", "The slab's two sides differ, so its energy and stress are their means, and any pair of numbers is in the order of the terminations.", "The slab is bare and stoichiometric. A learned potential (PET-OMat) chose its cut.", "The values leave out spin–orbit coupling.", "The remaining notes are on the crystal's structure and ground state.", "r²SCAN puts Cu's and Ag's filled d levels too high, so such a compound's gap is typically 0.6 to 1.1 eV too narrow, and can close."], "caution": "Some of these results are doubtful; see the notes after them.", "structure": {"cell": {"a": 5.484, "b": 5.479, "c": 6.722, "alpha": 114.16, "beta": 114.22, "gamma": 89.84}, "sites": [["Cu", "1a", 0, 0, 0], ["Cu", "1a", 0.2061, 0.736, 0.4715], ["Zn", "1a", 0.4732, 0.5179, 0.9916], ["Sn", "1a", 0.7311, 0.2601, 0.4845], ["Se", "1a", 0.5979, 0.1151, 0.7468], ["S", "1a", 0.1143, 0.6496, 0.7428], ["S", "1a", 0.3364, 0.3847, 0.2277], ["S", "1a", 0.8604, 0.8702, 0.2272]], "relaxed_in": "r²SCAN", "starting_structure": "a calculated one from the Materials Project", "slab": {"atoms": 80, "thickness_A": 24.5, "surface_cell": {"a": 6.71, "b": 10.25, "gamma": 102.6}}}, "values": {"mean_surface_energy_J_per_m2": null, "ionisation_energy_eV": null, "electron_affinity_eV": null}, "ground_state": {"method": "r²SCAN", "program": "dft", "energy_above_hull_meV_per_atom": 13, "magnetic_order": "none"}, "notes_on_the_results": {"notes": ["As cut, the slab seems to have an electric field inside, from a polar cut or from charge that passes between its sides, and it wasn't relaxed. Another termination of this face needn't have one. Such a field tilts a slab's levels, and makes its energy depend on its thickness. So its figures are unreliable, and none is given as a value."], "on_the_method": {"known_error": "None applies, since it gives no value."}}, "run_times": {"this_property": ["The learned potential PET-OMat, first guess at the structure, which DFT may not use (8 atoms): 6 s on 4 vCPUs (AMD EPYC).", "The learned potential PET-OMat, screening and relaxations of candidate slabs, 6 runs (at most 128 atoms): from 36 s (1 face) to 2.7 min (14 faces) on 16 vCPUs, summing to 7.8 min.", "r²SCAN single point, 40 runs: from 20 s (16 atoms, 105 k-points) to 12 min (80 atoms, 54 k-points, cell with vacuum) on 16 vCPUs (AMD EPYC), summing to 98 min.", "r²SCAN single point, 8 runs: from 34 s (8 atoms, 210 k-points) to 42 s (24 atoms, 9 k-points, cell with vacuum) on 4 vCPUs (AMD EPYC), summing to 5.1 min.", "r²SCAN relaxation in a fixed cell, 6 runs (cell with vacuum): from 55 s (24 atoms, 16 k-points, 5 steps) to 2.1 min (40 atoms, 36 k-points, 5 steps) on 16 vCPUs (AMD EPYC), summing to 8.3 min.", "HSE06 single point with band energies (8 atoms, 100 k-points, bands at 2 k-points): 38 s on 16 vCPUs (AMD EPYC).", "r²SCAN single point with band energies, 2 runs (8 atoms, bands at 1 k-point): 22 s (100 k-points) and 32 s (160 k-points) on 4 vCPUs (AMD EPYC).", "HSE06 single point, 2 runs (24 atoms, 9 k-points, cell with vacuum): 9.5 to 9.9 min each on 16 vCPUs (AMD EPYC).", "Together these used 36 vCPU-hours.", "These runs were for 11 cuts of its faces together."]}}